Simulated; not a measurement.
{"formula": "CaAc4S7", "space_group": "Cm", "property": "relaxed structure and formation energy", "method": {"name": "r²SCAN+rVV10", "program": "dft", "known_error": "On compounds with a large volume per atom in our tests, it missed measured formation enthalpies by 0.06 eV per atom and volumes by 1.7% on average."}, "notes": ["A learned potential took the relaxation's first steps, and DFT finished it. No distortion of lower symmetry was looked for, except any that an order of spins or orbitals brings, so the crystal may be unstable against one.", "The values with spin–orbit coupling rest on a further run, with no atom moved. All the others leave it out.", "The hull is built from a list of measured and predicted phases of these elements, in the same method. Most of those were relaxed by a learned potential and then loosely by DFT, which in a few left the potential's cell as it was.", "A label such as Ac1 counts that element's sites, in the structure's order.", "The formation energy is relative to fcc Ca, fcc Ac and orthorhombic S₈.", "Our list of phases has no other structure of this formula, so none was compared.", "Actinium has no stable isotope, so this crystal is radioactive.", "The gap in r²SCAN+rVV10 is typically 20 to 30% too narrow, by our tests."], "values": {"formation_energy_eV_per_atom": -2.478, "energy_above_hull_meV_per_atom": 67, "cohesive_energy_eV_per_atom": 5.74, "band_gap_eV": 1.83, "gap_is_direct": false, "least_direct_gap_eV": 2.05, "density_g_per_cm3": 5.71, "volume_Å3_per_atom": 28.4, "magnetic_order": "none", "formation_energy_with_spin_orbit_eV_per_atom": -2.474, "band_gap_with_spin_orbit_eV": 1.82, "least_direct_gap_with_spin_orbit_eV": 2.05, "dimensions_of_bonding": 3, "is_polar": true, "nearest_neighbours_Å": {"Ca–S": 2.78, "Ac–S": 2.9}, "neighbours": {"Ca": "6 S at 2.78 to 2.91 Å [CaS₆ octahedron, angles 87 to 96°]", "Ac1 and Ac2": "6 S at 2.90 to 3.02 Å [AcS₆ octahedron, angles 79 to 100°]", "Ac3": "8 S at 2.92 to 3.57 Å", "Ac4": "7 S at 2.95 to 3.20 Å", "S1": "4 Ac (1 at 2.90, 1 at 2.91 and 2 at 2.92 Å)", "S2": "1 Ca at 2.78 Å and 3 Ac (1 at 2.90 and 2 at 2.95 Å)", "S3": "2 Ca at 2.91 Å and 3 Ac (1 at 2.95 and 2 at 3.13 Å)", "S4 and S6": "5 Ac at 2.99 to 3.22 Å", "S5": "2 Ca at 2.88 Å and 3 Ac (2 at 2.94 and 1 at 3.57 Å)", "S7": "1 Ca at 2.87 Å and 4 Ac (2 at 3.02 and 2 at 3.15 Å)"}, "lowest_mixture_of_other_formulas": [{"formula": "Ac2S3", "space_group": "Pnma", "share_of_atoms": 0.833, "formation_energy_eV_per_atom": -2.557, "structure_is_by_analogy": true}, {"formula": "CaS", "space_group": "Fm-3m", "share_of_atoms": 0.167, "formation_energy_eV_per_atom": -2.485, "structure_is_from": "the Materials Project"}], "energy_above_that_mixture_meV_per_atom": 67}, "structure": {"cell": {"a": 13.917, "b": 4.185, "c": 12.176, "beta": 106}, "sites": [["Ca", "2a", 0, 0, 0], ["Ac", "2a", 0.1197, 0, 0.4172], ["Ac", "2a", 0.2276, 0, 0.8568], ["Ac", "2a", 0.4286, 0, 0.6307], ["Ac", "2a", 0.8143, 0, 0.2253], ["S", "2a", 0.077, 0, 0.6374], ["S", "2a", 0.16, 0, 0.1959], ["S", "2a", 0.3867, 0, 0.0748], ["S", "2a", 0.4596, 0, 0.3783], ["S", "2a", 0.5986, 0, 0.9104], ["S", "2a", 0.7796, 0, 0.4746], ["S", "2a", 0.8532, 0, 0.7818]], "relaxed_in": "r²SCAN+rVV10", "before_relaxation": {"source": "a calculated one from the Alexandria database", "space_group": "Cm", "cell": {"a": 13.973, "b": 4.198, "c": 12.273, "beta": 105.83}, "sites": [["Ca", "2a", 0, 0, 0], ["Ac", "2a", 0.1131, 0, 0.4158], ["Ac", "2a", 0.2272, 0, 0.8536], ["Ac", "2a", 0.4211, 0, 0.6215], ["Ac", "2a", 0.8069, 0, 0.2185], ["S", "2a", 0.071, 0, 0.6367], ["S", "2a", 0.156, 0, 0.1984], ["S", "2a", 0.3829, 0, 0.0716], ["S", "2a", 0.4536, 0, 0.3743], ["S", "2a", 0.6092, 0, 0.9234], ["S", "2a", 0.7729, 0, 0.4712], ["S", "2a", 0.8539, 0, 0.7793]]}}, "notes_on_the_results": {"notes": ["Through its 6 S, Ca shares edges with 2 Ca and 6 Ac, and corners with 7 Ac. Through its 6 to 8 S, each Ac shares faces with 0 to 2 Ac, edges with 0 to 3 Ca and 5 to 8 Ac, and corners with 0 to 4 Ca and 4 to 5 Ac.", "No moments survive from a start with parallel spins.", "The band gap is indirect, from Γ to the zone-boundary point k = (1, 0, 0). The least direct gap lies at a point near k = (0.87, 0, −0.12). Here k is in the reciprocal axes of the conventional cell."]}, "run_times": {"relaxation_and_ground_state": ["The learned potential PET-MAD, first guess at the structure, which DFT may not use (12 atoms): 11 s on 4 vCPUs (AMD EPYC).", "r²SCAN+rVV10 single point, 2 runs (12 atoms): 64 s (25 k-points) and 2.8 min (36 k-points, spin-polarised) on 4 vCPUs (Intel Xeon).", "r²SCAN+rVV10 single point (12 atoms, 120 k-points): 31 s on 16 vCPUs (Intel Xeon).", "r²SCAN+rVV10 relaxation (12 atoms, 36 k-points, 14 steps): 4.5 min on 16 vCPUs (Intel Xeon).", "r²SCAN+rVV10 single point with band energies (12 atoms, 36 k-points, bands at 70 k-points): 27 s on 16 vCPUs (Intel Xeon).", "r²SCAN+rVV10 single point with band energies (12 atoms, 36 k-points, bands at 21 k-points): 98 s on 4 vCPUs (Intel Xeon).", "r²SCAN+rVV10+SOC single point with band energies (12 atoms, 25 k-points, bands at 12 k-points): 85 s on 16 vCPUs (Intel Xeon).", "Together these used 2.2 vCPU-hours."]}}